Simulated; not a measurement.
{"formula": "BaMg5Bi4", "space_group": "P-3m1", "property": "doping limits", "method": {"name": "r²SCAN+rVV10 supercells of the charged native defects, at one k-point, corrected for their size, and set against HSE06's band edges", "program": "VASP 6.6.1, with our DFT code for the band edges and the permittivity, and pydefect 0.10.1 for the correction", "known_error": "Where two crystals' limits differed by 0.75 eV or more, the one with the lower value had reached the higher measured carrier density in 26 of 26 p-type pairs, mostly against three oxides, and 36 of 47 n-type ones, and in wide gaps the limits can be too hopeful by 0.7 eV or more."}, "notes": ["The limits are from vacancies of Ba, Mg and Bi; interstitial Ba, Mg and Bi; the antisites Bi on Ba, Bi on Mg, Ba on Bi and Mg on Bi. Net charges are in brackets, with any spin. With its electrons paired, each is taken at its usual charges, or, if it has none, at growing charges of both signs, up to one that is too great for it, and beyond 4 only as far as its ions' full charges lead. Unpaired electrons are tried where one of those states has a level for them. A listed state needn't be the defect's stable one anywhere in the gap, and at a high charge may include carriers that the host traps beside it. The supercell has 60 atoms, and its images lie 9.5 Å apart. There, at one mean-value k-point, away from Γ, VASP relaxed 115 defect structures with PBEsol, and then, with r²SCAN+rVV10, each defect's best at each charge that it held. A relaxation stops, often at its first step in the second functional, once it is predicted to gain under 4 meV more in the first or 8 meV in the second, and that gain is counted. One that runs out of steps may have up to 50 meV left. The size correction (after Kumagai and Oba) uses a static permittivity of 23 to 24 by axis.", "A limit is the Fermi level at which the first of these native defects costs nothing, and says nothing of whether a dopant dissolves or is shallow.", "The remaining notes are on the crystal's structure and ground state.", "Without spin–orbit coupling, the gap in r²SCAN+rVV10 of a compound of Pb, Bi or Po can be far wider than the real one, as it is in PbTe and Bi₂Te₃.", "With spin–orbit coupling a gap in r²SCAN+rVV10 is usually too narrow, so it needn't be nearer the real one than the gap without."], "caution": "Some of these results are doubtful; see the notes after them.", "values": {"host_band_gap_eV": 0.59, "p_type_limit_above_valence_band_eV": -0.17, "n_type_limit_below_conduction_band_eV": -0.29, "growth_for_these_limits": "the best for each doping"}, "structure": {"cell": {"a": 4.756, "c": 15.643}, "sites": [["Ba", "1a", 0, 0, 0], ["Mg", "1b", 0, 0, 0.5], ["Mg", "2d", "1/3", "2/3", 0.2048], ["Mg", "2d", "1/3", "2/3", 0.67], ["Bi", "2d", "1/3", "2/3", 0.3962], ["Bi", "2d", "1/3", "2/3", 0.8581]], "relaxed_in": "r²SCAN+rVV10", "starting_structure": "a calculated one, made by putting other elements into a structure from the Materials Project or the Crystallography Open Database and relaxing it with the learned potential PET-OMat"}, "ground_state": {"method": "r²SCAN+rVV10", "program": "our DFT code", "energy_above_hull_meV_per_atom": 7, "magnetic_order": "none"}, "notes_on_the_results": {"notes": ["Aligned by the mean electrostatic potential, HSE06's valence-band top lies 0.15 eV below r²SCAN+rVV10's, and its conduction-band bottom 0.02 eV below r²SCAN+rVV10's, whose gap is 0.46 eV with the supercell's settings. Spin–orbit coupling is left out, and may narrow that gap by up to about 1 eV. The chemical potentials are bounded by the crystal's competing phases, calculated in our DFT code with r²SCAN+rVV10 at 0 K. Any lower form of its own formula is ignored. These energies put the crystal 7 meV per atom above its competing phases of other formulas, which is within the functional's error, so it is taken as level with them, which narrows the chemical potentials' range or fixes them.", "p-type limit: −0.17 eV, counted from the valence-band top into the gap, and so inside the band. Only with the Fermi level there would interstitial Mg (2+) cost nothing. By HSE06's edges that is too near the edge to tell whether p-type doping is hindered. This is with chemical potentials, counted from the elements at 0 K, of −2.93 eV for Ba, −0.52 eV for Mg and 0.00 eV for Bi, in equilibrium with elemental Bi, solid Mg₃Bi₂ from the Materials Project and solid BaMg₂Bi₂ from the Materials Project.", "In that growth, with the Fermi level at the valence-band top, the formation energies, in the order in which the donors would pin it, are 0.34 eV for interstitial Mg (2+), 0.43 eV for Bi on Mg (+), 1.33 eV for interstitial Bi (3+), 0.53 eV for Bi on Ba (+), 2.42 eV for the Bi vacancy (3+), 1.63 eV for interstitial Bi (2+, spin 1/2), 4.34 eV for Ba on Bi (5+), 2.86 eV for Mg on Bi (3+), 3.89 eV for Ba on Bi (4+, spin 1/2), 2.39 eV for the Bi vacancy (2+, spin 1/2), 3.64 eV for Ba on Bi (3+), 2.53 eV for Mg on Bi (2+, spin 1/2), 2.86 eV for interstitial Ba (2+), 1.50 eV for interstitial Bi (+), 3.83 eV for Ba on Bi (2+, spin 1/2), 2.14 eV for the Bi vacancy (+), 2.70 eV for Mg on Bi (+), 3.60 eV for interstitial Ba (+, spin 1/2) and 4.89 eV for Ba on Bi (+, spin 1). Where a defect costs more at a greater charge, by these energies it never takes that charge with the Fermi level in the gap. Interstitial Mg (2+) has 7 Mg at 3.07 to 3.78 Å, 6 Bi at 3.26 to 3.34 Å and 1 Ba at 4.25 Å.", "n-type limit: −0.29 eV, counted from the conduction-band bottom into the gap, and so inside the band. Only with the Fermi level there would the Ba vacancy (2−) cost nothing. By HSE06's edges that is too near the edge to tell whether n-type doping is hindered. This is with chemical potentials, counted from the elements at 0 K, of −2.41 eV for Ba, 0.00 eV for Mg and −0.78 eV for Bi, in equilibrium with elemental Mg, solid Mg₃Bi₂ from the Materials Project and solid BaMg₂Bi₂ from the Materials Project.", "In that growth, with the Fermi level at the conduction-band bottom, the formation energies, in the order in which the acceptors would pin it, are 0.59 eV for the Ba vacancy (2−), 0.60 eV for the Mg vacancy (2−), 2.75 eV for Mg on Bi (3−), 2.84 eV for the Bi vacancy (3−), 2.26 eV for the Bi vacancy (2−, spin 1/2), 2.26 eV for Mg on Bi (2−, spin 1/2), 2.49 eV for Bi on Ba (2−, spin 1/2), 4.87 eV for interstitial Bi (3−), 1.97 eV for the Bi vacancy (−), 2.00 eV for Mg on Bi (−), 4.22 eV for interstitial Bi (2−, spin 1/2), 2.18 eV for Bi on Ba (−), 2.78 eV for interstitial Bi (−) and 4.63 eV for Ba on Bi (−). Where a defect costs more at a greater charge, by these energies it never takes that charge with the Fermi level in the gap. Around the Ba vacancy (2−), its 6 nearest Bi (at first 3.53 Å away) move about 0.1 Å inwards, and its 6 nearest Mg (at first 4.22 Å away) move about 0.05 Å inwards.", "Bi on Ba (3+), Bi on Ba (2+), Bi on Mg (3+), Bi on Mg (2+), Mg on Bi (5+) and Mg on Bi (4+) are left out, since each doesn't hold that charge here, and takes electrons from the valence band or from distant atoms. Bi on Ba (3−), Ba on Bi (3−) and Ba on Bi (2−) are left out, since each doesn't hold that charge here, and gives electrons to the conduction band or to distant atoms. Whether a defect holds a charge was tested only in PBEsol or r²SCAN, so a state that is left out might be held with the Fermi level between r²SCAN's band edge and HSE06's. The p-type limit lies beyond r²SCAN's own band edge, so such a state could pin the Fermi level sooner. A hole or an electron in a wide orbital that is made of a band's own states is taken to move with that band's edge from r²SCAN to HSE06. The formation energies above include that change, which is 0.15 eV for the Bi vacancy (2+, spin 1/2), −0.02 eV for interstitial Ba (+, spin 1/2), 0.30 eV for Mg on Bi (3+), −0.02 eV for the Bi vacancy (2−, spin 1/2), −0.02 eV for Bi on Ba (2−, spin 1/2), −0.04 eV for Mg on Bi (3−) and −0.02 eV for Mg on Bi (2−, spin 1/2)."]}, "run_times": {"this_property": ["Our DFT code, r²SCAN single point, 2 runs (10 atoms): 6 s (36 k-points) and 8 s (144 k-points) on 4 vCPUs (AMD EPYC).", "Our DFT code, r²SCAN single point with band energies (10 atoms, 98 k-points, bands at 76 k-points): 11 s on 16 vCPUs (AMD EPYC).", "Our DFT code, r²SCAN single point with band energies, 3 runs (10 atoms, 98 k-points): from 8 s (bands at 5 k-points) to 12 s (bands at 26 k-points) on 4 vCPUs (AMD EPYC), summing to 31 s.", "Our DFT code, HSE06 single point with band energies (10 atoms, 72 k-points, bands at 1 k-point): 69 s on 16 vCPUs (AMD EPYC).", "Our DFT code, r²SCAN single point with band energies (10 atoms, 72 k-points, bands at 4 k-points): 5 s on 4 vCPUs (AMD EPYC).", "Our DFT code, r²SCAN DFPT Γ-point phonons, permittivity and Born charges with their ground state (10 atoms, 144 k-points, 1,125-point k-mesh for the density and further k-points of its own for the field's response): 2.6 min on 16 vCPUs (AMD EPYC).", "pydefect, finite-size charge corrections, 154 runs: 2 to 3 s each on 4 vCPUs, summing to 5.3 min.", "Its runs, timed or not, include those on the perfect crystal, and any on an element, but not those behind its hull of competing phases."]}}